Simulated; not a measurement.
{"material": "amorphous Si₉₀Ge₁₀ oxide", "nominal_atomic_percent": {"Ge": 3.33, "O": 66.67, "Si": 30.0}, "how_its_cells_were_made": "The learned potential PET-MAD-S 1.6 cooled 6 melts of about 100 atoms (starting temperature 4200 to 4500 K) at 93 to 99 K/ps, with its pressure corrected to DFT's, to 45% of their starting temperature, and then to 300 K in a few ps. VASP, in r²SCAN+rVV10 without spin, then relaxed each glass's atoms and volume at 0 K. Springs kept the hot anions from pairing. So fast a quench leaves more disorder than a real glass has, and the composition may really crystallise or unmix.", "cell": "Number 5 of 6. One cell's values scatter about the glass's.", "atoms_in_the_cell": {"Ge": 4, "O": 68, "Si": 30}, "structure": {"method": "A learned potential's quench, last relaxed in r²SCAN+rVV10 by our DFT code.", "cubic_cell_side_angstrom": 11.307, "positions_angstrom": {"Ge": [[1.38, 1.17, 3.39], [6.83, 1.94, 6.99], [5.15, 3.06, 4.64], [6.15, 2.17, 1.71]], "O": [[6.03, 9.1, 6.99], [9.77, 9.66, 4.21], [6.75, 6.36, 2.37], [6.67, 2.44, 5.34], [11.28, 4.3, 1.22], [0.54, 0.29, 2.14], [7.64, 0.48, 7.5], [8.32, 9.77, 9.01], [1.94, 6.03, 5.0], [6.0, 3.79, 1.08], [4.07, 1.73, 5.24], [1.75, 8.06, 9.31], [10.17, 2.37, 2.8], [6.08, 4.17, 3.59], [0.1, 6.47, 8.29], [10.28, 9.49, 1.62], [7.55, 10.46, 5.24], [10.66, 4.74, 3.72], [4.83, 4.3, 7.98], [9.78, 4.56, 8.31], [2.88, 2.5, 8.64], [0.5, 1.06, 4.87], [4.17, 6.9, 3.87], [10.0, 11.26, 6.3], [7.98, 8.72, 2.5], [0.86, 1.22, 7.39], [2.91, 0.28, 3.43], [9.85, 1.45, 0.39], [3.49, 9.72, 10.95], [5.21, 2.59, 9.98], [8.92, 4.73, 5.78], [9.74, 0.64, 9.22], [10.75, 6.58, 5.53], [5.26, 1.63, 3.18], [0.81, 8.06, 3.82], [5.71, 8.73, 10.04], [5.54, 0.94, 0.66], [4.43, 5.51, 1.75], [0.63, 1.83, 9.94], [3.72, 7.1, 10.73], [7.84, 2.28, 1.9], [8.99, 8.84, 6.62], [2.91, 5.81, 8.66], [11.22, 6.91, 1.49], [2.25, 11.25, 9.1], [8.77, 0.04, 2.47], [5.37, 6.91, 8.39], [6.51, 8.14, 4.54], [2.39, 6.91, 2.03], [0.14, 10.8, 11.0], [3.89, 9.29, 8.33], [4.73, 8.19, 1.46], [7.28, 0.76, 10.07], [5.22, 1.79, 7.57], [1.43, 9.17, 1.46], [7.82, 3.18, 7.68], [8.68, 6.61, 3.99], [4.13, 6.32, 6.36], [1.43, 5.82, 10.87], [10.82, 9.03, 8.43], [1.24, 8.11, 6.56], [5.05, 10.49, 4.72], [10.17, 5.79, 10.6], [8.94, 7.17, 8.7], [1.35, 2.89, 3.0], [10.15, 2.57, 6.48], [3.85, 4.26, 4.82], [4.82, 0.07, 9.55]], "Si": [[2.4, 6.68, 9.92], [3.55, 10.4, 9.48], [11.02, 1.22, 6.26], [0.88, 7.22, 5.22], [9.24, 8.69, 8.21], [8.24, 0.09, 8.95], [3.54, 5.84, 4.95], [9.16, 9.79, 2.72], [4.47, 2.83, 8.56], [11.2, 3.62, 2.69], [5.34, 8.53, 8.4], [1.67, 1.41, 8.75], [6.24, 9.51, 5.4], [0.32, 10.3, 1.21], [0.69, 7.97, 8.09], [4.32, 0.55, 4.18], [4.31, 5.82, 7.86], [9.1, 10.1, 5.62], [5.72, 1.09, 10.37], [9.21, 1.47, 1.87], [9.19, 3.75, 7.04], [10.74, 0.87, 10.48], [0.05, 5.7, 0.4], [5.88, 4.97, 2.2], [9.73, 5.63, 4.72], [1.07, 7.78, 2.23], [4.5, 8.45, 11.16], [10.04, 5.98, 8.99], [7.44, 7.44, 3.37], [3.96, 6.96, 2.25]]}}, "density": {"method": "The volume that VASP's r²SCAN+rVV10 gave after the learned potential's quench.", "known_error": "It was 4% from the measured density (root mean square) in 45 oxide glasses and dense films.", "g_per_cm3": 2.55}, "thermal_conductivity": {"method": "Calculated by the harmonic theory of Allen and Feldman, in r²SCAN+rVV10 without spin, by our plane-wave PAW DFT code. That relaxed the cell's atoms again at its volume, to 0.003 eV/Å, and found its force constants by perturbation theory, at 500 eV and Γ. They were interpolated to 4×4×4 wavevectors, with the long-ranged forces of the Born charges. A mode's diffusivity sums its couplings to the others by the heat flux, and we gave that sum's delta function a Gaussian's standard deviation of 1.5 meV, which is four spacings of the lower half of the modes. The modes have Bose–Einstein statistics, and the structure is frozen at every temperature. Anharmonicity, the long free paths of sound waves, any electrons' heat and a film's interfaces are left out.", "known_error": "It usually reads low, and it failed its check on films. For about 55 bulk oxide glasses at room temperature, it gave a median 0.8 of the measured value, and 0.65 to 1.1 for eight in ten. About a quarter of those were measured as diffusivities, which we multiplied by our own heat capacities. For 19 oxide and nitride films the median was 0.8 too, but that range was 0.5 to 1.6, and it predicted the changes between one laboratory's films no better than assuming none. In–Zn and In–Ga–Zn oxides read 0.45 to 0.75, and no oxide of Hf or Zr could be checked. Other temperatures are nearly unchecked, and the cold values can be much lower still, as Si₃N₄'s was at 100 K.", "at_300_k_w_per_m_k": 0.927, "along_x_y_and_z_at_300_k_w_per_m_k": [0.841, 0.962, 0.978], "by_temperature_w_per_m_k": {"100 K": 0.465, "150 K": 0.646, "200 K": 0.77, "250 K": 0.86, "300 K": 0.927, "400 K": 1.02, "500 K": 1.08, "600 K": 1.12}}, "dielectric_response": {"method": "Perturbation theory in r²SCAN+rVV10 by our DFT code, on a shifted 2×2×2 mesh, with the ions' part from the harmonic modes at Γ. One soft mode can dominate that part in a cell.", "known_error": "These weren't themselves checked against measurements. In 356 oxide cells both constants were a median 2% above those of a method in VASP, whose static constant erred by about 25% against measured oxides. That one was 1.6 to 1.8 times too high for five of nine films with much La or Zr, and only 0.4 to 0.6 of the four highest measured constants, those of Nb₂O₅, SrTa₂O₆, LaLuO₃ and a bismuth borate.", "electronic_dielectric_constant": 2.29, "static_dielectric_constant": 4.4, "mean_born_charges_e": {"Ge": 3.25, "O": -1.63, "Si": 3.26}}, "run_times": ["r²SCAN+rVV10 relaxation, perturbation theory with a field and Allen–Feldman sums in our DFT code (102 atoms): 410 s on 16 vCPUs (AMD EPYC)."]}